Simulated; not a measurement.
{"step": "CH3C(CH2)OH* → CH3C(CH)OH* + H*", "face": "Cu(111)", "about": "Part of a network of reactions for the thermal atomic layer deposition of Cu on itself. The slab was cut from the crystal at rev-vdW-DF2's lattice (a = 3.608 Å), and is 6.2 Å thick, with its lowest 50% of atoms held. In rev-vdW-DF2's tests of this slab with Cl, CO and an adatom, a finer k-mesh than the energies' moved an energy of adsorption by up to 0.02 eV (1.4%), a wider cell (where the site was the same) by 0.03 eV (2.2%), and more held layers by 0.04 eV (3.0%), where the percentages are of those energies' mean size.", "method": "Plane-wave PAW DFT in our DFT code. rev-vdW-DF2 made the structures and vibrations, from starts that learned potentials proposed, and r²SCAN+rVV10, optB88-vdW and RPBE are single points on those structures. optB88-vdW is close kin to rev-vdW-DF2, so their agreement shows little, and RPBE has no dispersion, so it binds large fragments too weakly. A star marks what is adsorbed. Each fragment is alone in its cell on a clean face, where a film that grows is crowded and rough. Energies are electronic, with no zero-point energy unless they say so. The slab is Cu64, with its lowest 32 atoms held, in a cell of 0.90 nm² by 25 Å, with a dipole correction. Its k-mesh is 2×2 shifted for structures and 4×4 shifted for energies, which are extrapolated from a Gaussian smearing of 0.2 eV. Each energy had a search for lower electronic states. rev-vdW-DF2's also tested for a magnet, and the other methods have spin only where it found one. Wavenumbers are with the slab held still, so by the reduced mass the stretch of a bond to one of its atoms is too low, by up to about half where that atom is much the lighter. Reactants and products are each at their lowest found, and apart, from runs that aren't among those timed here. Free molecules and solids were relaxed in rev-vdW-DF2 too, in cells and meshes of their own, and each method has one cutoff for them and the slab. Atoms count as bonded within 1.22 times the sum of their covalent radii plus 0.1 Å, and hollows of different stacking aren't told apart.", "search": "The learned potential PET-MAD began 18 scans and 40 guesses with the bonds half made, and refined the lowest, which it also tried at 24 other places. Another learned potential climbed from 32 copies of the lowest tops. DFT tried 3 of the lowest paths, and a lower one may exist. Moves between sites and conformers are taken to be faster than the step. One calculator jumped between all these structures, which is the likely cause of any warning on its trajectory's energy.", "known_errors": ["Against 15 barriers of small molecules on Ru, Rh, Ir and NiAl, derived from measurements (three are those of functionals that match molecular beams, one of them RPBE), the mean absolute error was 0.41 eV (46% of the mean size) in rev-vdW-DF2, 0.50 (55%) in r²SCAN+rVV10, 0.35 (39%) in optB88-vdW and 0.16 (18%) in RPBE. On average rev-vdW-DF2 put the 7 from the gas 0.56 eV (77%) too low, the 5 splittings on the surface 0.29 eV (31%) too low and the 3 recombinations 0.28 eV (22%) too high. In rev-vdW-DF2, 29 differences between them of over 0.2 eV (0.87 on average) were 58% off, and 86% had the right sign. So rev-vdW-DF2 missed our pass mark (0.2 eV and 25%, with differences under 50% off and 85% right in sign). RPBE met it. Trends between faces are barely tested. No measured case had a halogen, a precursor or a large ligand, or was on Mo or a silicide.", "A random 162 steps were searched again on PET-MAD alone, about three times as hard and from another seed. In rev-vdW-DF2 its top was over 0.1 eV lower (about 14% of a typical barrier) in 24, and that much higher in 11. Only 10 of the lower ones were converged saddles that lead to the products, and those were at most 0.5 eV lower.", "As a test of the program alone, VASP made r²SCAN+rVV10 single points on the same structures for 1099 steps of smaller fragments without spin. Its barriers differed from our DFT code's by a mean 0.004 eV (0.6% of their mean size), and by at most 0.03."], "outcome": "The top is a saddle that was converged on DFT's forces, with a negative curvature along its mode. DFT relaxations from its two sides gave the structures before and after it. Those could stop at 0.05 eV/Å, so either may be a shelf and no true minimum.", "top_above_the_reactants_eV": {"rev-vdW-DF2": 1.29, "r²SCAN+rVV10": 1.25, "optB88-vdW": 1.42, "RPBE": 1.34, "range": "0.17 eV, 13% of their mean size (0.17 eV without RPBE)"}, "top_above_the_free_molecule_eV": {"rev-vdW-DF2": 0.68, "r²SCAN+rVV10": 0.42, "optB88-vdW": 0.75, "RPBE": 1.55, "range": "1.13 eV, 133% of their mean size (0.33 eV without RPBE)", "signs": "agree"}, "reaction_energy_eV": {"rev-vdW-DF2": 0.48, "r²SCAN+rVV10": 0.31, "optB88-vdW": 0.59, "RPBE": 0.52, "range": "0.28 eV, 59% of their mean size (0.28 eV without RPBE)", "signs": "agree"}, "rates": {"about": "By transition-state theory, at kT/h over the highest in free energy of the top and the two sides, with no tunnelling, diffusion or count of equivalent paths. Where two fragments meet, a constant is per site, and is to be multiplied by both coverages. The adsorbate's atoms vibrate harmonically on a rigid slab, with imaginary modes and those under 50 cm⁻¹ raised to that, which understates the entropy of what is loosely bound.", "°C": [200, 300, 400], "forward": {"rev-vdW-DF2_zero_point_change_to_the_top_eV": -0.2, "rev-vdW-DF2_prefactor_over_the_top_at_300_°C_per_s": "2.8e+12", "log10_rate_constant_per_s": {"rev-vdW-DF2": [0.7, 2.8, 4.3], "r²SCAN+rVV10": [1.2, 3.2, 4.6], "optB88-vdW": [-0.6, 1.7, 3.4], "RPBE": [0.3, 2.4, 4.0], "range": [1.8, 1.5, 1.2], "range_without_RPBE": [1.8, 1.5, 1.2]}}, "backward": {"rev-vdW-DF2_zero_point_change_to_the_top_eV": -0.04, "rev-vdW-DF2_prefactor_over_the_top_at_300_°C_per_s": "8.6e+12", "log10_rate_constant_per_s": {"rev-vdW-DF2": [4.7, 6.2, 7.2], "r²SCAN+rVV10": [3.3, 5.1, 6.3], "optB88-vdW": [4.5, 6.0, 7.1], "RPBE": [4.7, 6.2, 7.2], "range": [1.4, 1.1, 0.9], "range_without_RPBE": [1.4, 1.1, 0.9]}}, "from_the_gas": {"about": "Of an ideal gas that is trapped at every collision, and then either leaves or takes this step, on 15 sites a nm².", "collisions_per_site_and_s_at_10_Pa": [11000.0, 9600.0, 8900.0], "log10_chance_per_collision": {"rev-vdW-DF2": [-9.6, -8.5, -7.6], "r²SCAN+rVV10": [-6.8, -6.2, -5.7], "optB88-vdW": [-10.3, -9.0, -8.1], "RPBE": [-18.9, -16.1, -14.2], "range": [12.1, 9.9, 8.5], "range_without_RPBE": [3.5, 2.8, 2.4]}}}, "in_rev-vdW-DF2": {"apart": {"CH3C(CH2)OH*": "C to 1 Cu", "CH3C(CH)OH*": "C to 3 Cu", "H*": "H to 3 Cu"}, "along_the_path": {"before": {"eV_against_the_top_on_the_structures_mesh": -1.26, "parting_C1–H2_Å": 1.09, "bonded": "C to 1 Cu"}, "top": {"eV_against_the_top_on_the_structures_mesh": 0.0, "parting_C1–H2_Å": 1.66, "bonded": "C to 2 Cu; H to 1 Cu"}, "after": {"eV_against_the_top_on_the_structures_mesh": -0.7, "parting_C1–H2_Å": 2.92, "bonded": "C to 3 Cu; H to 3 Cu"}}, "at_the_top": {"bonds_to_the_slab_Å": {"C1–Cu(s)": [2.09, 2.14], "H2–Cu(s)": [1.62]}, "own_bonds_Å": {"C1–C4": 1.39, "C4–C5": 1.49, "C4–O9": 1.34}, "bader_charge_e": -0.23, "bader_charges_e": {"C1": -0.34, "C4": 0.59, "C5": 0.04, "O9": -1.09}, "work_function_eV": {"clean": 5.02, "with_it": 4.29}, "d_band_centre_of_the_bonded_atoms_when_clean_eV": -2.44, "largest_move_of_a_slab_atom_Å": 0.14, "wavenumbers_cm-1": "1004i 46 63 90 134 145 159 252 390 472 535 592 623 822 876 998 1004 1119 1199 1341 1360 1364 1412 1419 1479 2938 2942 2994 3055 3106", "structure_Å": "C1 0.00 0.00 1.75; H2 -1.29 -0.89 1.22; H3 -0.65 0.84 2.04; C4 0.72 -0.46 2.85; C5 0.79 0.27 4.15; H6 0.32 1.26 4.08; H7 0.28 -0.31 4.93; H8 1.84 0.39 4.45; O9 1.41 -1.60 2.87; H10 1.35 -2.05 1.98; Cu(s) -0.20 -1.25 0.08; Cu(s) 1.07 0.93 0.14"}}, "notes": ["In RPBE the reactant lies above the free molecule at this structure, so that method's rates here mean little.", "No barrier was sought between the gas and its adsorbed state."], "run_times": ["a search for a fragment's poses with the learned potential PET-MAD (74 atoms): 450 s on 16 vCPUs (AMD EPYC).", "a search for a step's saddles with the learned potential PET-MAD (74 atoms): 686 s on 16 vCPUs (AMD EPYC).", "rev-vdW-DF2 search for a saddle and its ends in our DFT code, with the learned potential PET-MAD choosing the steps (74 atoms): 724 s on 16 vCPUs (AMD EPYC).", "rev-vdW-DF2 relaxation of a slab in our DFT code (64 atoms): 33 s on 16 vCPUs (AMD EPYC).", "rev-vdW-DF2 single point on a slab in our DFT code, with a search for lower electronic states, 3 runs (64 to 74 atoms): 22 to 399 s each on 16 vCPUs (AMD EPYC, Intel Xeon).", "r²SCAN+rVV10 single point on a slab in our DFT code, with a search for lower electronic states, 2 runs (64 to 74 atoms): 210 to 361 s each on 16 vCPUs (AMD EPYC, Intel Xeon).", "optB88-vdW single point on a slab in our DFT code, with a search for lower electronic states, 2 runs (64 to 74 atoms): 73 to 102 s each on 16 vCPUs (Intel Xeon).", "RPBE single point on a slab in our DFT code, with a search for lower electronic states, 2 runs (64 to 74 atoms): 50 to 135 s each on 16 vCPUs (AMD EPYC, Intel Xeon).", "searches for saddles and their ends with a learned potential, and not DFT (74 atoms): 13 s on one shared H100.", "rev-vdW-DF2 force constants of an adsorbate by finite differences in our DFT code, 2 runs (74 atoms): 365 s each on 16 vCPUs (AMD EPYC)."]}